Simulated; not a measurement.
{"material": "amorphous Si₅₈B₄₂ oxynitride with 36% N", "nominal_atomic_percent": {"B": 16.69, "N": 21.7, "O": 38.57, "Si": 23.04}, "how_its_cells_were_made": "The learned potential PET-MAD-S 1.6 cooled 6 melts of about 99 atoms (starting temperature 3700 to 4300 K) at 100 to 120 K/ps, with its pressure corrected to DFT's, to 45% of their starting temperature, and then to 300 K in a few ps. VASP, in r²SCAN+rVV10 without spin, then relaxed each glass's atoms and volume at 0 K. Springs kept the hot anions from pairing. So fast a quench leaves more disorder than a real glass has, and the composition may really crystallise or unmix.", "caution": "Some of these results are doubtful; see the notes after them.", "cell": "Number 5 of 6. One cell's values scatter about the glass's.", "atoms_in_the_cell": {"B": 17, "N": 21, "O": 38, "Si": 22}, "structure": {"method": "A learned potential's quench, last relaxed in r²SCAN+rVV10 by our DFT code.", "cubic_cell_side_angstrom": 10.755, "positions_angstrom": {"B": [[9.65, 3.61, 4.73], [5.49, 3.95, 6.21], [9.44, 3.34, 7.35], [4.27, 5.72, 2.26], [6.91, 9.02, 9.88], [5.56, 7.9, 8.33], [7.84, 1.78, 8.81], [2.4, 5.15, 7.29], [0.98, 3.28, 8.56], [10.38, 1.37, 4.37], [1.27, 3.13, 3.95], [8.26, 4.32, 2.55], [8.01, 8.96, 3.73], [7.58, 5.26, 9.73], [4.92, 4.0, 3.78], [9.01, 7.83, 5.73], [4.19, 0.69, 6.26]], "N": [[6.61, 4.83, 6.11], [1.1, 2.06, 9.16], [4.33, 6.27, 1.03], [7.06, 0.24, 6.26], [6.23, 9.16, 8.63], [8.24, 8.29, 2.5], [9.35, 3.99, 6.05], [4.11, 5.25, 3.53], [10.69, 2.74, 4.25], [10.38, 3.95, 8.27], [0.3, 0.37, 3.63], [7.96, 5.81, 8.43], [2.26, 3.9, 7.99], [8.12, 6.68, 5.67], [6.65, 7.96, 0.12], [8.45, 2.27, 7.56], [9.47, 10.5, 7.85], [8.12, 9.68, 10.34], [8.67, 4.28, 3.9], [6.5, 1.14, 8.84], [9.13, 8.87, 4.71]], "O": [[10.59, 6.45, 9.33], [4.74, 0.52, 5.0], [6.03, 2.06, 0.68], [5.49, 3.56, 2.65], [7.95, 3.18, 1.89], [6.36, 5.27, 10.35], [3.25, 5.25, 6.16], [0.88, 8.7, 8.39], [2.87, 0.1, 2.16], [8.72, 4.75, 10.3], [9.39, 7.35, 0.65], [10.6, 10.59, 10.39], [8.07, 5.58, 2.03], [9.73, 7.93, 6.9], [4.59, 10.56, 7.24], [0.96, 1.55, 1.16], [4.95, 3.6, 7.4], [4.79, 0.02, 0.09], [2.16, 2.28, 3.37], [10.4, 6.41, 3.07], [5.01, 3.44, 5.0], [8.66, 1.53, 9.86], [0.77, 8.73, 3.3], [0.59, 9.69, 5.91], [6.84, 9.64, 3.96], [2.3, 10.68, 10.34], [9.4, 0.97, 5.27], [6.67, 1.34, 3.41], [1.79, 6.33, 7.58], [4.84, 7.19, 9.26], [5.83, 7.27, 7.15], [3.38, 1.71, 6.67], [4.13, 2.2, 9.38], [3.51, 8.72, 0.94], [2.24, 7.11, 10.02], [1.87, 6.78, 1.83], [2.04, 6.86, 4.42], [1.63, 4.4, 4.27]], "Si": [[6.33, 0.27, 4.65], [3.6, 2.78, 7.92], [1.17, 7.17, 8.81], [9.23, 0.0, 9.6], [3.36, 10.31, 0.7], [5.61, 6.67, 10.61], [7.07, 6.24, 7.01], [9.6, 5.26, 8.98], [8.64, 0.8, 6.68], [8.13, 4.99, 5.33], [10.72, 9.61, 4.4], [6.14, 10.63, 7.7], [1.04, 0.98, 10.36], [6.55, 2.41, 2.17], [2.89, 7.28, 0.7], [2.77, 5.45, 4.66], [9.11, 6.82, 2.18], [1.55, 0.99, 2.54], [5.34, 1.39, 10.13], [8.16, 8.45, 0.78], [10.57, 9.27, 7.3], [1.07, 7.17, 3.17]]}}, "density": {"method": "The volume that VASP's r²SCAN+rVV10 gave after the learned potential's quench.", "known_error": "It was 4% from the measured density (root mean square) in 45 oxide glasses and dense films.", "g_per_cm3": 2.27}, "thermal_conductivity": {"method": "Calculated by the harmonic theory of Allen and Feldman, in r²SCAN+rVV10 without spin, by our plane-wave PAW DFT code. That relaxed the cell's atoms again at its volume, to 0.003 eV/Å, and found its force constants by perturbation theory, at 500 eV and Γ. They were interpolated to 4×4×4 wavevectors, with the long-ranged forces of the Born charges. A mode's diffusivity sums its couplings to the others by the heat flux, and we gave that sum's delta function a Gaussian's standard deviation of 2 meV, which is four spacings of the lower half of the modes. The modes have Bose–Einstein statistics, and the structure is frozen at every temperature. Anharmonicity, the long free paths of sound waves, any electrons' heat and a film's interfaces are left out.", "known_error": "It usually reads low, and it failed its check on films. For about 55 bulk oxide glasses at room temperature, it gave a median 0.8 of the measured value, and 0.65 to 1.1 for eight in ten. About a quarter of those were measured as diffusivities, which we multiplied by our own heat capacities. For 19 oxide and nitride films the median was 0.8 too, but that range was 0.5 to 1.6, and it predicted the changes between one laboratory's films no better than assuming none. In–Zn and In–Ga–Zn oxides read 0.45 to 0.75, and no oxide of Hf or Zr could be checked. Other temperatures are nearly unchecked, and the cold values can be much lower still, as Si₃N₄'s was at 100 K.", "at_300_k_w_per_m_k": 0.899, "along_x_y_and_z_at_300_k_w_per_m_k": [0.752, 0.874, 1.07], "by_temperature_w_per_m_k": {"100 K": 0.385, "150 K": 0.569, "200 K": 0.709, "250 K": 0.816, "300 K": 0.899, "400 K": 1.02, "500 K": 1.09, "600 K": 1.15}}, "dielectric_response": {"method": "Perturbation theory in r²SCAN+rVV10 by our DFT code, on a shifted 2×2×2 mesh, with the ions' part from the harmonic modes at Γ. One soft mode can dominate that part in a cell.", "known_error": "These weren't themselves checked against measurements. In 356 oxide cells both constants were a median 2% above those of a method in VASP, whose static constant erred by about 25% against measured oxides. That one was 1.6 to 1.8 times too high for five of nine films with much La or Zr, and only 0.4 to 0.6 of the four highest measured constants, those of Nb₂O₅, SrTa₂O₆, LaLuO₃ and a bismuth borate.", "electronic_dielectric_constant": 2.65, "static_dielectric_constant": 4.66, "mean_born_charges_e": {"B": 2.07, "N": -2.01, "O": -1.68, "Si": 3.23}}, "notes_on_the_results": {"caution": ["In this cell, as last relaxed in r²SCAN+rVV10 by our DFT code, boron has only two neighbours within 2 Å at 1 of 17 sites. The learned potential's fast quench often leaves such atoms, which a real glass needn't have. In r²SCAN+rVV10, cells with them typically have a harmonic mode at 1,800 to 2,100 cm⁻¹, which cells without them lack."]}, "run_times": ["r²SCAN+rVV10 relaxation, perturbation theory with a field and Allen–Feldman sums in our DFT code (98 atoms): 389 s on 16 vCPUs (AMD EPYC)."]}